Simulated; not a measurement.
{"formula": "BeF2", "space_group": "P3_121", "property": "Seebeck coefficient against doping and temperature", "of": {"carriers": "holes"}, "method": {"name": "Boltzmann equation at a constant relaxation time, on r²SCAN's bands with spin–orbit coupling", "program": "The DFT code and BoltzTraP2 26.3.1", "known_error": "In our only tests with gaps over 1 eV in r²SCAN, on three oxides and TiCoSb, whose gaps reach 2.2 eV, it fell short of all 14 measured coefficients, typically by a third."}, "notes": ["BoltzTraP2 interpolated the bands from 87 k-points that symmetry leaves distinct, and misses further points near the edges by about 1 meV.", "Each mass is that of one parabolic band with as many holes and the same conductivity or Seebeck coefficient.", "The values without an axis are for grains of all orientations side by side.", "While one sign of carrier conducts, the coefficient depends on how the relaxation time changes with energy, and not on its length. The second set of values has scattering in proportion to the density of states, which in doped crystals missed measurements by more, nearly always falling short, and sometimes had the wrong sign.", "Doping only moves the Fermi level in the static crystal's bands, which is crude at 10²¹ per cm³. Phonon drag and polarons are left out, and whether the crystal can be so doped or so heated isn't calculated.", "The remaining notes are on the crystal's structure and ground state.", "The gap of a halide in r²SCAN is typically 25 to 35% too narrow, by our tests."], "caution": "Some of these results are doubtful; see the notes after them.", "values": {"net_doping_per_cm3": [1e+18, 1e+19, 1e+20, 1e+21], "seebeck_coefficient_microvolt_per_K": {"300 K": [855, 657, 459, 260], "600 K": [902, 704, 506, 307], "900 K": [931, 733, 535, 336]}, "seebeck_coefficient_with_scattering_by_density_of_states_microvolt_per_K": {"300 K": [831, 633, 435, 243], "600 K": [909, 710, 512, 315], "900 K": [944, 746, 548, 350]}, "seebeck_coefficient_by_axis_microvolt_per_K": {"a": {"300 K": [870, 672, 473, 275], "600 K": [912, 714, 515, 316], "900 K": [938, 740, 541, 342]}, "c": {"300 K": [846, 647, 449, 250], "600 K": [895, 697, 498, 300], "900 K": [926, 728, 529, 331]}}, "conductivity_over_relaxation_time_1e18_per_ohm_m_s": {"300 K": [0.0024, 0.024, 0.23, 2.3], "600 K": [0.0016, 0.016, 0.16, 1.6], "900 K": [0.0013, 0.013, 0.13, 1.3]}, "conductivity_over_relaxation_time_by_axis_1e18_per_ohm_m_s": {"a": {"300 K": [0.0014, 0.014, 0.14, 1.4], "600 K": [0.0011, 0.011, 0.11, 1.1], "900 K": [0.00091, 0.0091, 0.091, 0.9]}, "c": {"300 K": [0.0042, 0.042, 0.42, 4.1], "600 K": [0.0028, 0.028, 0.28, 2.7], "900 K": [0.0022, 0.022, 0.22, 2.1]}}, "fermi_level_below_the_valence_band_top_eV": {"300 K": [-0.2, -0.14, -0.08, -0.02], "600 K": [-0.46, -0.34, -0.22, -0.1], "900 K": [-0.72, -0.54, -0.36, -0.18]}, "conductivity_mass_in_electron_masses": {"300 K": [12, 12, 12, 12], "600 K": [17, 17, 17, 18], "900 K": [21, 21, 21, 22]}, "seebeck_mass_in_electron_masses": {"300 K": [16, 16, 16, 16], "600 K": [12, 12, 12, 12], "900 K": [9.9, 9.9, 9.9, 9.8]}, "highest_power_factor_over_relaxation_time_1e10_W_per_m_K2_s": {"300 K": 15, "600 K": 15, "900 K": 15}, "doping_at_that_power_factor_per_cm3": {"300 K": 1e+21, "600 K": 1e+21, "900 K": 1e+21}, "seebeck_coefficient_at_that_power_factor_microvolt_per_K": {"300 K": 260, "600 K": 307, "900 K": 336}, "gap_of_these_bands_eV": 9.43}, "structure": {"cell": {"a": 4.68, "c": 5.139}, "sites": [["Be", "3a", 0.4631, 0, "1/3"], ["F", "6c", 0.1339, 0.7213, 0.4441]], "relaxed_in": "r²SCAN", "starting_structure": "a measured one from the Crystallography Open Database"}, "ground_state": {"method": "r²SCAN", "program": "dft", "energy_above_hull_meV_per_atom": 0, "magnetic_order": "none"}, "notes_on_the_results": {"notes": ["The holes are so heavy that they may hop rather than move in bands, which the calculation assumes.", "The bands have a gap of 9.43 eV, against a gap of 9.43 eV without spin–orbit coupling.", "Within 0.3 eV of their top, the valence bands have maxima at K (2 valleys), at a point near k = (0, 0, 0.32) (2 valleys, in one spin–orbit branch, 0.09 eV lower), at a point near k = (0, 0, 0.31) (2 valleys, in one spin–orbit branch, 0.11 eV lower), at a point near k = (0, 0.24, 0.04) (6 valleys, in one spin–orbit branch, 0.11 eV lower) and further off at other points. Here k is in the reciprocal axes of the conventional cell. Valleys with a barrier of under 15 meV between them count as one. Where the coupling parts the spins, a valley that is named for a point may lie beside it.", "The highest power factor is sought among the dopings of 10¹⁷ to 10²¹ per cm³ that give the coefficient the carriers' own sign, and leave the Fermi level within 0.5 eV of the gap. At 300, 600 and 900 K it is still rising at one of those limits."]}, "run_times": {"this_property": ["r²SCAN+SOC single point with band energies, 2 runs (9 atoms, 5×5×5 k-mesh, bands at 62 k-points): 8 s each on 16 vCPUs (AMD EPYC).", "r²SCAN+SOC single point with band energies (9 atoms, 5×5×5 k-mesh, bands at 3 k-points): 9 s on 4 vCPUs (AMD EPYC).", "BoltzTraP2, band interpolation and Boltzmann transport (9 atoms, 20 bands, 87 irreducible k-points): 14 s on 4 vCPUs (AMD EPYC).", "BoltzTraP2, band interpolation and search for valleys (9 atoms, 20 bands, 87 irreducible k-points): 4 s on 4 vCPUs (AMD EPYC).", "Together these used 6.1 vCPU-minutes."]}}